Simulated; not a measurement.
{"formula": "KNi2In9", "space_group": "P6/mmm", "property": "plasma frequency and Fermi velocity", "method": {"name": "r²SCAN", "program": "The DFT code and BoltzTraP2 26.3.1", "known_error": "In our tests on 28 metals, its plasma frequencies missed the measured ones by 13% in the median and were mostly too high, most of all in the magnets Fe and FeSn, at 1.7 and 2.6 times the measured."}, "notes": ["BoltzTraP2 interpolated the bands from 80 irreducible k-points. The sums over the Fermi surface are at 300 K, without spin–orbit coupling. The plasma frequency is Drude's, unscreened. All electrons are taken to have one mean free path λ, which isn't calculated. Correlations that make electrons heavier are left out."], "structure": {"cell": {"a": 8.742, "c": 4.339}, "sites": [["K", "1a", 0, 0, 0], ["Ni", "2c", "1/3", "2/3", 0], ["In", "3f", 0.5, 0, 0], ["In", "6m", 0.209, 0.418, 0.5]], "relaxed_in": "r²SCAN", "starting_structure": "a measured one from the Crystallography Open Database"}, "values": {"plasma_frequency_eV": 3.87, "rms_fermi_velocity_1e5_m_per_s": 6.82, "resistivity_times_mean_free_path_1e-16_ohm_m2": 23.9, "lowest_plasma_frequency_eV": 3.44, "highest_plasma_frequency_eV": 4.63, "resistivity_times_mean_free_path_along_best_axis_1e-16_ohm_m2": 17.4, "resistivity_times_mean_free_path_along_worst_axis_1e-16_ohm_m2": 29.4}, "ground_state": {"method": "r²SCAN", "program": "dft", "energy_above_hull_meV_per_atom": 11, "magnetic_order": "none"}, "notes_on_the_results": {"notes": ["The plasma frequency is 3.44 eV in the ab plane and 4.63 along c, with a root mean square of 3.87. On their own k-mesh, these sums have 0.30 states per eV and atom at the Fermi level.", "The resistivity times λ is 29.4 × 10⁻¹⁶ Ω m² in the ab plane and 17.4 along c, with a harmonic mean of 23.9."]}, "run_times": {"this_property": ["r²SCAN single point with band energies (12 atoms, 225 k-points, bands at 36 k-points): 26 s on 4 vCPUs (AMD EPYC).", "r²SCAN single point with band energies, 2 runs (12 atoms, 225 k-points): 11 s (bands at 80 k-points) and 22 s (bands at 320 k-points) on 16 vCPUs (AMD EPYC).", "BoltzTraP2, band interpolation and Boltzmann transport, 2 runs (12 atoms, 7 bands): 8 s (80 irreducible k-points) and 14 s (36 irreducible k-points) on 4 vCPUs (Intel Xeon).", "Together these used 12 vCPU-minutes."]}}